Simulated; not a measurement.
{"formula": "ZnAl4As4Se", "space_group": "R3m", "property": "Seebeck coefficient against doping and temperature", "of": {"carriers": "electrons"}, "method": {"name": "Boltzmann equation at a constant relaxation time, on r²SCAN's bands with spin–orbit coupling", "program": "The DFT code and BoltzTraP2 26.3.1", "known_error": "In our only tests with gaps over 1 eV in r²SCAN, on three oxides and TiCoSb, whose gaps reach 2.2 eV, it fell short of all 14 measured coefficients, typically by a third. Our checks add no k-points between the lines that a note describes, so a value can occasionally be off by several times what they show, above all where many bands cross near an edge, as in a supercell."}, "notes": ["Each mass is that of one parabolic band with as many electrons and the same conductivity or Seebeck coefficient.", "The values without an axis are for grains of all orientations side by side.", "While one sign of carrier conducts, the coefficient depends on how the relaxation time changes with energy, and not on its length. The second set of values has scattering in proportion to the density of states, which in doped crystals missed measurements by more, nearly always falling short, and sometimes had the wrong sign.", "The highest power factor is sought among the dopings of 10¹⁷ to 10²¹ per cm³ that give the coefficient the carriers' own sign, and leave the Fermi level within 0.5 eV of the gap.", "Doping only moves the Fermi level in the static crystal's bands, which is crude at 10²¹ per cm³. Phonon drag and polarons are left out, and whether the crystal can be so doped or so heated isn't calculated.", "The remaining notes are on the crystal's structure and ground state.", "The gap in r²SCAN is typically 20 to 30% too narrow, by our tests."], "values": {"net_doping_per_cm3": [1e+18, 1e+19, 1e+20, 1e+21], "seebeck_coefficient_microvolt_per_K": {"300 K": [-473, -278, -111, -23], "600 K": [-564, -367, -181, -49], "900 K": [-616, -419, -227, -78]}, "seebeck_coefficient_with_scattering_by_density_of_states_microvolt_per_K": {"300 K": [-422, -229, -70, -14], "600 K": [-513, -316, -137, -27], "900 K": [-568, -371, -183, -40]}, "seebeck_coefficient_by_axis_microvolt_per_K": {"a": {"300 K": [-476, -282, -116, -22], "600 K": [-572, -375, -188, -47], "900 K": [-623, -426, -233, -76]}, "c": {"300 K": [-461, -266, -91, -30], "600 K": [-536, -338, -148, -59], "900 K": [-585, -388, -196, -91]}}, "conductivity_over_relaxation_time_1e18_per_ohm_m_s": {"300 K": [0.077, 0.76, 7.2, 52], "600 K": [0.07, 0.7, 6.7, 52], "900 K": [0.065, 0.64, 6.2, 51]}, "conductivity_over_relaxation_time_by_axis_1e18_per_ohm_m_s": {"a": {"300 K": [0.087, 0.87, 8.4, 69], "600 K": [0.083, 0.83, 8.1, 68], "900 K": [0.08, 0.79, 7.8, 67]}, "c": {"300 K": [0.056, 0.56, 4.7, 18], "600 K": [0.044, 0.43, 3.7, 19], "900 K": [0.035, 0.35, 3.1, 20]}}, "undoped_seebeck_coefficient_microvolt_per_K": {"900 K": -488}, "undoped_seebeck_coefficient_with_scattering_by_density_of_states_microvolt_per_K": {"900 K": -489}, "undoped_seebeck_coefficient_by_axis_microvolt_per_K": {"a": {"900 K": -439}, "c": {"900 K": -765}}, "undoped_conductivity_over_relaxation_time_1e18_per_ohm_m_s": {"900 K": 0.00014}, "undoped_conductivity_over_relaxation_time_by_axis_1e18_per_ohm_m_s": {"a": {"900 K": 0.00018}, "c": {"900 K": 6.4e-05}}, "undoped_carriers_of_each_sign_per_cm3": {"900 K": 1600000000000000.0}, "fermi_level_above_the_conduction_band_bottom_eV": {"300 K": [-0.08, -0.01, 0.08, 0.37], "600 K": [-0.21, -0.09, 0.05, 0.37], "900 K": [-0.37, -0.19, 0.01, 0.36]}, "conductivity_mass_in_electron_masses": {"300 K": [0.37, 0.37, 0.39, 0.54], "600 K": [0.4, 0.4, 0.42, 0.55], "900 K": [0.44, 0.44, 0.45, 0.55]}, "seebeck_mass_in_electron_masses": {"300 K": [0.85, 0.85, 0.88, 0.77], "600 K": [0.87, 0.87, 0.87, 0.82], "900 K": [0.86, 0.87, 0.87, 0.9]}, "highest_power_factor_over_relaxation_time_1e10_W_per_m_K2_s": {"300 K": 9.0, "600 K": 22, "900 K": 37}, "doping_at_that_power_factor_per_cm3": {"300 K": 7e+19, "600 K": 2e+20, "900 K": 3e+20}, "seebeck_coefficient_at_that_power_factor_microvolt_per_K": {"300 K": -134, "600 K": -150, "900 K": -154}, "gap_of_these_bands_eV": 1.74}, "structure": {"cell": {"a": 4.014, "c": 49.143}, "sites": [["Zn", "3a", 0, 0, 0], ["Al", "3a", 0, 0, 0.1986], ["Al", "3a", 0, 0, 0.3984], ["Al", "3a", 0, 0, 0.5984], ["Al", "3a", 0, 0, 0.7985], ["As", "3a", 0, 0, 0.0488], ["As", "3a", 0, 0, 0.2489], ["As", "3a", 0, 0, 0.4488], ["As", "3a", 0, 0, 0.8488], ["Se", "3a", 0, 0, 0.6476]], "relaxed_in": "r²SCAN", "starting_structure": "a calculated one, made by putting other elements into a structure from the Materials Project or the Crystallography Open Database and relaxing it with the learned potential PET-OMat"}, "ground_state": {"method": "r²SCAN", "program": "dft", "energy_above_hull_meV_per_atom": 4, "magnetic_order": "none"}, "notes_on_the_results": {"notes": ["The bands have a gap of 1.74 eV, against a gap of 1.84 eV without spin–orbit coupling.", "The sums count the calculated bands' states within 1.2 eV of the band edges, with BoltzTraP2's limit on the Fermi function's argument (fd._FD_XMAX) set to 60. For the second set, our script finds the mean squared velocity at each energy in bins of 0.005 meV, on up to eight randomly shifted k-meshes.", "BoltzTraP2 interpolated the bands from 1,204 k-points that symmetry leaves distinct, and misses further points near the edges by about 1 meV. The crystal's lattice planes lie up to 16.4 Å apart, so each k-point near a band edge was put on a line of 16 across the zone, at right angles to those planes. As a check, the sums were repeated with lines of half as many, and with a Fourier series that is smoother from one line to the next, each time with other random shifts. That changes the given tables of Seebeck coefficients and conductivities by 1% or less, with a coefficient's size taken as at least 86 μV/K and at most 500.", "The undoped values hang on the gap, and the coefficient above all on the assumption that electrons and holes have the same relaxation time. At 900 K they hold only for a perfect crystal, since a real one's defects can outnumber so few carriers. At 300 and 600 K so few carriers cross the gap that they aren't given."]}, "run_times": {"this_property": ["r²SCAN+SOC single point with band energies, 8 runs (10 atoms, 49 k-points): from 19 s (bands at 24 k-points) to 6.9 min (bands at 205 k-points) on 16 vCPUs, summing to 15 min.", "BoltzTraP2, band interpolation and Boltzmann transport, 3 runs (10 atoms, 26 bands): from 48 s (612 irreducible k-points) to 1.8 min (1,204 irreducible k-points) on 4 vCPUs (AMD EPYC), summing to 3.6 min.", "Together these used 4.3 vCPU-hours."]}}